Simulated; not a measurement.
{"formula": "Ba2BiZnO5", "space_group": "Cmc2_1", "property": "orbital make-up of the electronic states", "method": {"name": "r²SCAN, with Löwdin's projections of the states", "program": "our DFT code", "known_error": "In our tests on 61 crystals, our DFT code and VASP agreed within 0.05 eV on a centre and 1 point on a share nine times in ten, but another choice of orbitals often changes a share by 10 to 60% of itself, and typically moves a centre by 0.1 eV, or by 0.3 for an early metal's d and 0.7 for a metal's p."}, "notes": ["Our DFT code projects the states on free atoms' orbitals, made orthogonal by Löwdin's method, and our own script averages over energy, so counts and shares are approximate.", "A shell's centre is the mean energy of the middle 80% of its filled states, over all its element's atoms, and its marks are the means around their 10% and 90% points. Its count includes its share of the bonds, so a formally empty shell has one too.", "What a shell has below the lowest energy that is counted, as in the 2s bands of N, O and F, is left out, so its count can be short.", "In our tests against measurement (in arXiv:1505.05245 and arXiv:2007.11150), r²SCAN put the d states of Zn and Cd 1.6 to 3.2 eV too high.", "Densities of states are of both spins, and are converged to about 5%, except beside narrow peaks and in dips. Those at the Fermi level are averaged over about 0.1 eV, so beside a steep edge they take in its tail.", "The rest of the states lies in shells that aren't named, such as most elements' outer s, or in no orbital, as between the atoms. Most metals' empty p shells aren't projected on, so their neighbours' counts and shares take in part of that weight.", "The empty d shell of Ba is projected on for the shares, and not for the counts.", "The d shell of Ba is wide enough to take in part of the neighbours' states, so its weight at the Fermi level can be too high.", "These states are calculated without spin–orbit coupling, which would split Ba 5p and Bi 6p."], "caution": "The crystal's structure or ground state is in some doubt; see the notes after the results.", "values": {"filled_shells": {"Ba 5p": {"electrons_per_atom": 5.9, "centre_eV": -11.83, "lower_mark_eV": -12.3, "upper_mark_eV": -10.8}, "Bi 6s": {"electrons_per_atom": 1.5, "centre_eV": -9.49, "lower_mark_eV": -10.8, "upper_mark_eV": -2.2}, "Bi 6p": {"electrons_per_atom": 1.3, "centre_eV": -4.72, "lower_mark_eV": -5.9, "upper_mark_eV": -3.6}, "Zn 3d": {"electrons_per_atom": 9.9, "centre_eV": -5.83, "lower_mark_eV": -6.4, "upper_mark_eV": -3.8}, "O 2p": {"electrons_per_atom": 5.2, "centre_eV": -2.86, "lower_mark_eV": -5.4, "upper_mark_eV": -1.5}}, "states_at_the_fermi_level_per_eV_per_atom": 0.16, "mean_states_per_eV_per_atom_in_ranges_from_the_fermi_level": {"−1.5 to 0 eV": 0.26, "−0.3 to 0 eV": 0.16, "0 to 0.3 eV": 0.2, "0 to 1.5 eV": 0.074}, "shares_at_the_fermi_level_percent": {"O 2p": 69, "Bi 6s": 22, "Ba 5d": 4, "Zn 3d": 1, "Bi 6p": 1, "the rest": 4}, "states_at_the_fermi_level_per_eV_per_atom_of_its_element": {"Ba 5d": 0.029, "Bi 6s": 0.31, "Bi 6p": 0.007, "Zn 3d": 0.011, "O 2p": 0.2}}, "structure": {"cell": {"a": 3.572, "b": 15.102, "c": 11.089}, "sites": [["Ba", "4a", 0, 0.1012, 0], ["Ba", "4a", 0, 0.1277, 0.3695], ["Bi", "4a", 0, 0.209, 0.6633], ["Zn", "4a", 0, 0.4546, 0.2371], ["O", "4a", 0, 0.0528, 0.6589], ["O", "4a", 0, 0.2865, 0.0349], ["O", "4a", 0, 0.3138, 0.2896], ["O", "4a", 0, 0.35, 0.6823], ["O", "4a", 0, 0.4976, 0.8962]], "relaxed_in": "r²SCAN", "starting_structure": "a calculated one from the Alexandria database"}, "ground_state": {"method": "r²SCAN", "program": "our DFT code", "energy_above_hull_meV_per_atom": 101, "magnetic_order": "none"}, "notes_on_the_results": {"notes": ["Energies are from the Fermi level, and states are counted down to −12 eV, or −17 for Ba 5p, Bi 6s and Zn 3d. A shell may have gaps between its marks, so its centre is a mean and needn't be a level. Weight in a distant band can pull a mark far out, and the centre too.", "Within 1.5 eV of the Fermi level the density of states, per eV and atom and averaged over about 0.1 eV, is highest (1.47) at −1.45 eV. It stays above half of that from −1.78 to −1.32 eV, which reaches beyond those 1.5 eV. Within 1.5 eV of the Fermi level it is lowest (0.000) at +1.35 eV.", "The remaining notes are on the crystal's structure and ground state.", "By the formula's charges, its Bi has a partly filled s shell, so in the real crystal those ions may split into two valences and open a gap. In our tests BaBiO₃, SrBiO₃ and BiO₂ were metals with one Bi site, but had gaps in lower forms with two."]}, "run_times": {"this_property": ["Our DFT code, r²SCAN single point with density of states, 2 runs (18 atoms, 400 k-points, 2,166-point k-mesh for the density of states): 2.6 to 3.2 min each on 16 vCPUs (AMD EPYC).", "Of these, the runs added for the analysis of the shells (methods run: r²SCAN) used 52 vCPU-minutes.", "Of these, the runs added for the analysis of the Fermi level (methods run: r²SCAN) used 42 vCPU-minutes.", "A calculation may also rest on runs that weren't added for it."]}}